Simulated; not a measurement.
{"formula": "Mg6Ni", "space_group": "P-1", "property": "Bader charges", "method": {"name": "r²SCAN, with Bader's analysis of the density", "program": "our DFT code", "known_error": "In our tests on over 100 crystals, our DFT code's and VASP's mean charges of an element differed by 0.01 e in the median, and by about 0.3 e at most, in perchlorates, where our DFT code's match a calculation with all the electrons."}, "notes": ["Sites are numbered by element in the order of the structure's list, and are given only where an element's atoms differ by 0.05 e or more.", "A Bader charge is not an oxidation state: in a salt it's usually smaller, and in an alloy it also counts how the atoms share the space.", "Our own script averages the atoms' charges, and gives any maximum of the density on a bond between two like atoms of a non-metal or metalloid to those atoms.", "Electrons between the atoms, as in an electride, count as an atom's unless the density has a maximum there."], "structure": {"cell": {"a": 5.645, "b": 5.69, "c": 8.699, "alpha": 80.72, "beta": 87.36, "gamma": 84.75}, "sites": [["Mg", "2i", 0.0576, 0.2726, 0.2526], ["Mg", "2i", 0.1596, 0.8046, 0.1248], ["Mg", "2i", 0.1926, 0.3324, 0.5879], ["Mg", "2i", 0.2992, 0.8378, 0.4715], ["Mg", "2i", 0.3086, 0.3866, 0.934], ["Mg", "2i", 0.4166, 0.9155, 0.8055], ["Ni", "2i", 0.4344, 0.473, 0.3204]], "relaxed_in": "r²SCAN", "starting_structure": "a calculated one from the Open Quantum Materials Database"}, "values": {"mean_charges_e": {"Mg": 0.85, "Ni": -5.11}, "charges_of_unlike_sites_e": {"Mg1": 0.65, "Mg2": 0.87, "Mg3": 1.13, "Mg4": 1.2, "Mg5": 0.66, "Mg6": 0.6}, "mean_basin_volumes_Å3": {"Mg": 13.4, "Ni": 56.9}}, "ground_state": {"method": "r²SCAN", "program": "our DFT code", "energy_above_hull_meV_per_atom": 31, "magnetic_order": "none"}, "run_times": {"this_property": ["Our DFT code, r²SCAN single point with Bader charges (14 atoms, 360 k-points): 45 s on 16 vCPUs (AMD EPYC)."]}}